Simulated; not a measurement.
{"formula": "Pd", "space_group": "Fm-3m", "property": "the elastic constants, and the bulk, shear and Young's moduli, in a hybrid", "method": {"name": "small strains in a hybrid, starting from the crystal as relaxed in PBE0", "program": "dft", "run_in": "PBE0", "in_general": "The crystal is strained slightly along each independent direction, in the hybrid that relaxed it and its own magnetic order. Each cell's atoms are relaxed on a coarse k-mesh, and r²SCAN's change of stress on a fine one corrects for that, except in a magnetic or correlated insulator, or where a strain nearly closes r²SCAN's gap. The moduli are Hill's means at 0 K. The DFT code relaxes the crystal and each strained cell's atoms, and gives the stresses. Our own scripts combine them and fit the constants.", "caveats": ["Those differ slightly, which adds to the error of any difference between the runs, and can by itself fail a check."]}, "caution": "Some of these results are doubtful; see the notes after them.", "values": {"bulk_modulus_in_GPa": null, "shear_modulus_in_GPa": null, "Young's_modulus_in_GPa": null}, "structure": {"cell": {"a": 3.914}, "sites": [["Pd", "4a", 0, 0, 0]], "relaxed_in": "PBE0", "starting_structure": "a measured one from the Crystallography Open Database"}, "notes_on_the_results": {"notes": ["There are no reliable elastic constants in PBE0. A strained cell lies 7.6 meV per atom lower than it would if its stress were linear in the strain, so the stresses give no reliable elastic constants. That can happen where a strain lets an open shell's orbitals or spins settle into another state, or where the crystal is near an instability.", "A linear fit to the stresses all the same gives, in GPa, C₁₁ = 241, C₁₂ = 144, C₄₄ = 21.2 (atoms relaxed under strains of about 2%). Hill's mean of those gives a bulk modulus of 176 GPa and a shear modulus of 29.8 GPa. These numbers may be far off, and don't count as results."]}, "run_times": {"this_calculation": ["r²SCAN relaxation in a fixed cell for the elastic constants (1 atom, 29×29×29 k-mesh, spin-polarised, 1 step): 21 s on 4 vCPUs (Intel Xeon).", "r²SCAN relaxation in a fixed cell for the elastic constants, 2 runs (1 atom, 29×29×29 k-mesh, spin-polarised, 1 step): 19 to 27 s each on 16 vCPUs.", "PBE0 relaxation in a fixed cell for the elastic constants, 3 runs (1 atom, 14×14×14 k-mesh, spin-polarised, 1 step): 30 to 79 s each on 16 vCPUs, summing to 3.0 min.", "r²SCAN single point for the elastic constants, 10 runs (1 atom, spin-polarised): from 4 s (14×14×14 k-mesh) to 13 s (16×16×16 k-mesh) on 4 vCPUs (Intel Xeon), summing to 91 s.", "r²SCAN single point for the elastic constants, 3 runs (1 atom, 29×29×29 k-mesh, spin-polarised): 15 to 75 s each on 4 vCPUs (Intel Xeon), summing to 2.6 min.", "PBE0 single point for the elastic constants, 2 runs (1 atom, 16×16×16 k-mesh, spin-polarised): 2.9 to 3.0 min each on 16 vCPUs.", "Together these used 2.9 vCPU-hours."]}}